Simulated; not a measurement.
{"material": "amorphous Ta₇₆Ni₁₂Si₁₂", "nominal_atomic_percent": {"Ni": 12.0, "Si": 12.0, "Ta": 76.0}, "how_its_cells_were_made": "The learned potential PET-MAD-S 1.6 cooled 6 melts of about 100 atoms (starting temperature 3000 to 3400 K) at 33 to 38 K/ps, with its pressure corrected to DFT's, to 45% of their starting temperature, and then to 300 K in a few ps. VASP, in r²SCAN at one k-point, without spin, then relaxed each glass's atoms and volume at 0 K. So fast a quench leaves more disorder than a real glass has, and the composition may really crystallise or unmix.", "cell": "Number 5 of 6. One cell's values scatter about the glass's.", "atoms_in_the_cell": {"Ni": 12, "Si": 12, "Ta": 76}, "structure": {"method": "A learned potential's quench, relaxed in r²SCAN by VASP.", "cubic_cell_side_angstrom": 11.915, "positions_angstrom": {"Ni": [[0.72, 6.04, 8.65], [11.41, 10.3, 2.0], [10.38, 7.27, 5.56], [9.26, 10.93, 5.21], [2.08, 6.18, 4.9], [9.27, 4.75, 5.02], [3.6, 7.31, 0.45], [6.98, 0.25, 5.51], [3.83, 0.44, 11.35], [2.72, 11.63, 9.26], [4.59, 2.83, 11.52], [1.96, 9.5, 3.29]], "Si": [[4.94, 11.58, 9.49], [0.15, 8.17, 2.89], [10.28, 3.62, 6.74], [4.62, 6.78, 9.07], [7.36, 8.43, 1.29], [6.36, 1.38, 11.03], [9.28, 10.7, 0.89], [1.51, 11.23, 11.12], [11.58, 10.55, 4.28], [9.34, 5.91, 7.07], [1.69, 10.9, 7.4], [1.48, 2.18, 5.29]], "Ta": [[7.34, 10.78, 2.78], [4.8, 11.09, 3.92], [9.05, 11.17, 7.72], [5.54, 7.79, 6.88], [3.61, 8.78, 5.17], [8.47, 1.37, 0.83], [7.73, 3.78, 7.36], [2.57, 11.29, 1.76], [2.83, 7.08, 2.75], [6.73, 4.13, 4.31], [5.8, 7.99, 11.04], [9.14, 3.31, 2.79], [6.95, 0.82, 8.26], [0.84, 8.22, 5.55], [3.71, 9.18, 8.31], [0.71, 6.17, 1.1], [2.15, 11.41, 4.99], [10.65, 2.47, 10.75], [9.59, 1.9, 8.36], [0.69, 0.97, 3.12], [8.86, 0.03, 10.38], [7.47, 6.55, 5.51], [9.93, 4.81, 0.45], [4.77, 9.35, 1.64], [6.91, 3.73, 1.13], [11.47, 0.42, 0.44], [6.85, 9.92, 5.65], [4.5, 3.86, 2.51], [10.75, 7.67, 8.3], [11.23, 3.06, 4.43], [0.6, 4.57, 10.74], [6.8, 1.64, 3.36], [11.22, 7.11, 10.81], [2.8, 6.63, 7.24], [5.36, 5.13, 10.83], [8.71, 1.92, 5.51], [2.55, 2.06, 1.22], [0.11, 5.4, 6.24], [7.71, 3.41, 10.2], [3.21, 3.92, 6.04], [6.61, 10.75, 11.75], [9.81, 0.42, 3.22], [10.1, 7.94, 1.18], [5.6, 6.35, 1.65], [2.38, 6.95, 10.41], [8.58, 8.56, 7.04], [11.24, 9.96, 6.85], [8.51, 8.89, 10.61], [8.25, 6.14, 2.64], [7.39, 6.53, 8.8], [5.52, 2.17, 6.04], [7.9, 6.28, 11.62], [4.63, 6.01, 4.73], [9.3, 8.74, 3.83], [6.14, 8.18, 3.71], [11.01, 5.76, 3.33], [1.83, 2.05, 10.45], [3.67, 9.77, 11.04], [11.88, 3.18, 1.38], [5.34, 4.95, 7.42], [5.18, 0.79, 1.47], [11.44, 0.72, 6.18], [1.27, 8.89, 0.53], [10.08, 4.77, 9.23], [0.45, 3.12, 8.16], [11.0, 9.97, 10.84], [6.61, 9.74, 8.8], [4.51, 11.52, 6.83], [2.92, 4.68, 0.39], [1.78, 4.11, 3.38], [11.81, 0.25, 9.12], [2.99, 4.37, 9.1], [3.61, 1.65, 3.87], [4.88, 2.4, 8.88], [1.16, 9.19, 9.26], [2.52, 1.49, 7.45]]}}, "density": {"method": "The volume that VASP's r²SCAN gave after the learned potential's quench.", "known_error": "Against 31 measured amorphous metals it was 3% high on average, and its root-mean-square error in a change was 9%.", "g_per_cm3": 14.5}, "resistivity": {"method": "Calculated by the Kubo–Greenwood formula, in r²SCAN without spin, by our plane-wave PAW DFT code, at 500 eV on a shifted 3×3×3 mesh. The formula's delta function is broadened to a half-width of 0.1 eV at 1/e of its height. The conductivity is averaged over the axes. The structure is VASP's relaxed one, with no thermal motion, so the temperature enters only by the Fermi function. Spin–orbit coupling, localisation beyond the cell, and a real sample's impurities, voids and surfaces are left out.", "known_error": "It narrowly missed our bar on 93 measured amorphous metals with under 40% of Mn, Fe and Co. It was about 10% low on average, and the root-mean-square error of the logarithm was 26% (32% among films), against 53% for one constant. By a split made afterwards, the 71 that are based on transition metals give 21% against 28%, with 83% of clearly different pairs in the right order, where our bar is 85%. All ten that measure over 300 µΩ cm came out at 0.4 to 0.7 of that. Only one of the 93 held nitrogen, and none was a boride or phosphide of an early transition metal.", "cautions": ["Some of these results are doubtful; see the notes after them."], "at_300_k_microohm_cm": 161.0, "at_other_broadenings_microohm_cm": {"0.05 eV": 167.0, "0.2 eV": 164.0, "0.4 eV": 157.0}, "notes_on_the_results": {"cautions": ["In this cell, the program found no broadening at which the conductivity is level at 300 K.", "Among the checked alloys that were calculated at 100 to 200 µΩ cm, one constant did as well as this method (22%), so a small difference from another such alloy may not be real."]}}, "density_of_states": {"method": "Our sums over the same levels, in r²SCAN without spin, by our plane-wave PAW DFT code, each broadened by exp(−x²/s²) with s = 0.15 eV, and counting both spins.", "known_error": "It wasn't checked against measurements. A measured Sommerfeld coefficient is larger than the bare one, by the electrons' coupling to vibrations and spins.", "at_the_fermi_level_per_ev_and_atom": 0.74}, "run_times": ["r²SCAN ground state and Kubo–Greenwood sums in our DFT code (100 atoms): 310 s on 16 vCPUs (AMD EPYC)."]}